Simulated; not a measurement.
{"formula": "Ba2As", "space_group": "Fm-3m", "property": "relaxed structure and formation energy", "method": {"name": "r²SCAN+rVV10", "program": "dft"}, "notes": ["A learned potential took the relaxation's first steps, and DFT finished it. No distortion of lower symmetry was looked for, except any that an order of spins or orbitals brings, so the crystal may be unstable against one.", "The states at the Fermi level are averaged over about 0.1 eV.", "The formation energy is relative to bcc Ba and grey As."], "caution": "Some of these results are doubtful; see the notes after them.", "values": {"formation_energy_eV_per_atom": -1.132, "energy_above_hull_meV_per_atom": 13, "cohesive_energy_eV_per_atom": 3.64, "band_gap_eV": 0.0, "states_at_fermi_level_per_eV_per_atom": 0.33, "unenhanced_sommerfeld_coefficient_mJ_per_K2_per_mol_of_atoms": 0.77, "density_g_per_cm3": 4.89, "volume_Å3_per_atom": 39.6, "magnetic_order": "antiferromagnetic", "kind_of_order_is_decided_in_this_method": true, "net_moment_μB_per_formula_unit": 0.0, "dimensions_of_bonding": 3, "is_polar": false, "nearest_neighbours_Å": {"Ba–As": 3.38}, "neighbours": {"Ba": "4 As at 3.38 Å [BaAs₄ tetrahedron]", "As": "8 Ba at 3.38 Å [AsBa₈ cube]"}, "shortest_distances_of_other_pairs_Å": {"Ba–Ba": 3.9}, "lowest_mixture_of_other_formulas": [{"formula": "Ba5As3", "space_group": "P6_3/mcm", "share_of_atoms": 0.889, "formation_energy_eV_per_atom": -1.288, "structure_is_from": "the Materials Project"}, {"formula": "Ba", "share_of_atoms": 0.111}], "energy_above_that_mixture_meV_per_atom": 13}, "measured": ["Measured on Ba2As (I4/mmm): volume 38.07 Å³/atom (diffraction)."], "structure": {"cell": {"a": 7.804}, "sites": [["Ba", "8c", 0.25, 0.25, 0.25], ["As", "4a", 0, 0, 0]], "relaxed_in": "r²SCAN+rVV10", "before_relaxation": {"source": "a calculated one from the Alexandria database", "space_group": "Fm-3m", "cell": {"a": 7.91}, "sites": [["Ba", "8c", 0.25, 0.25, 0.25], ["As", "4a", 0, 0, 0]]}}, "notes_on_the_results": {"notes": ["The hull is built from a list of measured and predicted phases of these elements, in the same method. Most of those were relaxed by a learned potential and then loosely by DFT, which in a few left the potential's cell as it was. Unlike the crystal, the competing phases and elements weren't searched for opposed orders of spins that no one atom holds, which could lower some of them.", "Through its 4 As, Ba shares edges with 6 Ba, and corners with 16 Ba (Ba–As–Ba 109 to 180°).", "Each spin is spread over several atoms or lies between them. The spin density's absolute value adds up to 0.59 μB per formula unit, and the moments within atomic spheres, without their signs, to 0.06. The state that counts as parallel spins has a net moment of 0.56 μB per formula unit. DFT often gives a metal weak moments that the real one lacks, so this one's may not be real.", "In its magnetic order, a distortion strains the crystal by up to 0.5% and shifts atoms by up to 0.02 Å, which is averaged out in the structure that is given."], "on_the_method": {"known_error": "On compounds with a large volume per atom in our tests, it missed measured formation enthalpies by 0.06 eV per atom and volumes by 1.7% on average. Its competing phases and elements may have used any of our builds. Put on one zero, their energies agreed within 0.13 meV per atom in nine of ten, but about one magnetic run in fifty ended in another state."}}, "run_times": {"relaxation_and_ground_state": ["The learned potential PET-MAD, first guess at the structure, which DFT may not use (3 atoms): 9 s on 4 vCPUs (AMD EPYC).", "r²SCAN+rVV10 single point, 11 runs: from 7 s (3 atoms, 7×7×7 k-mesh, light settings) to 20 s (6 atoms, 216 k-points, spin-polarised, light settings) on 4 vCPUs (Intel Xeon), summing to 2.5 min.", "r²SCAN+rVV10 relaxation, 2 runs (3 atoms, 4 steps): 15 s (7×7×7 k-mesh, spin-polarised) and 18 s (12×12×12 k-mesh) on 4 vCPUs (Intel Xeon).", "r²SCAN+rVV10 relaxation (3 atoms, 12×12×12 k-mesh, spin-polarised, 4 steps): 11 s on 16 vCPUs (AMD EPYC).", "r²SCAN+rVV10 single point, 7 runs (spin-polarised): from 6 s (6 atoms, 64 k-points, light settings) to 47 s (6 atoms, 864 k-points) on 4 vCPUs (Intel Xeon), summing to 2.3 min.", "r²SCAN+rVV10 relaxation (6 atoms, 864 k-points, spin-polarised, 5 steps): 86 s on 4 vCPUs (Intel Xeon).", "r²SCAN+rVV10 single point with band energies (6 atoms, 864 k-points, bands at 98 k-points, spin-polarised): 69 s on 4 vCPUs (Intel Xeon).", "Together these used 35 vCPU-minutes."]}}